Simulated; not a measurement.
{"series": "CH3N(C)CHC* → CH3NC* + CHC*, on the clean faces of conductors", "what_changes": "the face", "about": "These values are gathered from the members' own records, and the series may have further members that aren't given here. A pair of members is compared in the methods that have both. The methods disagree on it if two put it in opposite orders, each by more than any stated margin, and it's otherwise too close to tell if one is within that margin. Signs are counted likewise. A percentage is null where the mean size is within the margin. Agreement between methods doesn't show that they're right.", "quantities": [{"quantity": "the reaction's energy, in eV", "methods_and_checks": ["Plane-wave PAW DFT. rev-vdW-DF2 made the structures and vibrations, from starts that learned potentials proposed, and r²SCAN+rVV10, optB88-vdW and RPBE are single points on those structures. optB88-vdW is close kin to rev-vdW-DF2, so their agreement shows little, and RPBE has no dispersion, so it binds large fragments too weakly. A star marks what is adsorbed. Each fragment is alone in its cell on a clean face, where a film that grows is crowded and rough. Energies are electronic, with no zero-point energy unless they say so. Against 9 binding energies of H, O and small molecules on Ru, Rh and Ir, derived from measurements, the mean absolute error was 0.33 eV (29% of the mean size) in rev-vdW-DF2, 0.49 (43%) in r²SCAN+rVV10, 0.33 (29%) in optB88-vdW and 0.29 (25%) in RPBE. In rev-vdW-DF2, all of them were too strong. RPBE's error is mostly that of NH₃ and two alkanes, which it binds too weakly or not at all. In rev-vdW-DF2, 7 differences between them of over 0.2 eV (0.61 on average) were 25% off, and 100% had the right sign. So rev-vdW-DF2 missed our pass mark (0.2 eV and 25%, with differences under 50% off and 85% right in sign). Trends between faces are barely tested. No measured case had a halogen, a precursor or a large ligand, or was on Mo or a compound."], "members": [{"member": "Co(0001)", "rev-vdW-DF2": 0.06, "r²SCAN+rVV10": -0.19, "optB88-vdW": 0.04, "RPBE": -0.05}, {"member": "CoAl(110)", "note": "CH3N(C)CHC* has a moment, but r²SCAN+rVV10 would make the whole slab a magnet. So that method ran without spin, and its energy includes rev-vdW-DF2's change with spin, of -0.01 eV. CH3N(C)CHC* had the program's warning on its electronic state: unconfirmed state.", "rev-vdW-DF2": 0.28, "r²SCAN+rVV10": 0.09, "optB88-vdW": 0.24, "RPBE": 0.43}, {"member": "Ni(111)", "rev-vdW-DF2": 0.0, "r²SCAN+rVV10": -0.07, "optB88-vdW": -0.01, "RPBE": -0.06}], "agreement": {"margin": 0.05, "all methods but RPBE": {"on_each_member's_sign": {"agree": 1, "disagree": 1, "too_close_to_tell": 1}, "on_each_pair's_order": {"agree": 2, "disagree": 1}}, "all methods": {"on_each_member's_sign": {"agree": 1, "disagree": 1, "too_close_to_tell": 1}, "on_each_pair's_order": {"agree": 2, "disagree": 1}}, "r²SCAN+rVV10 against rev-vdW-DF2": {"on_each_member's_sign": {"agree": 1, "disagree": 1, "too_close_to_tell": 1}, "on_each_pair's_order": {"agree": 2, "disagree": 1}, "mean_difference": -0.17, "mean_absolute_difference_as_percent_of_the_mean_size": 150.0, "mean_absolute_difference_in_changes_between_members_as_percent_of_their_mean_size": 64.3}, "optB88-vdW against rev-vdW-DF2": {"on_each_member's_sign": {"agree": 1, "disagree": 0, "too_close_to_tell": 2}, "on_each_pair's_order": {"agree": 2, "disagree": 0, "too_close_to_tell": 1}, "mean_difference": -0.0233, "mean_absolute_difference_as_percent_of_the_mean_size": 20.6, "mean_absolute_difference_in_changes_between_members_as_percent_of_their_mean_size": 10.7}, "RPBE against rev-vdW-DF2": {"on_each_member's_sign": {"agree": 1, "disagree": 0, "too_close_to_tell": 2}, "on_each_pair's_order": {"agree": 2, "disagree": 0, "too_close_to_tell": 1}, "mean_difference": -0.00667, "mean_absolute_difference_as_percent_of_the_mean_size": 94.1, "mean_absolute_difference_in_changes_between_members_as_percent_of_their_mean_size": 92.9}}}, {"quantity": "the barrier, as the rise from the reactants to the highest of them, the top and the products, in eV", "methods_and_checks": ["Plane-wave PAW DFT. rev-vdW-DF2 made the structures and vibrations, from starts that learned potentials proposed, and r²SCAN+rVV10, optB88-vdW and RPBE are single points on those structures. optB88-vdW is close kin to rev-vdW-DF2, so their agreement shows little, and RPBE has no dispersion, so it binds large fragments too weakly. A star marks what is adsorbed. Each fragment is alone in its cell on a clean face, where a film that grows is crowded and rough. Energies are electronic, with no zero-point energy unless they say so. Against 15 barriers of small molecules on Ru, Rh, Ir and NiAl, derived from measurements (three are those of functionals that match molecular beams, one of them RPBE), the mean absolute error was 0.41 eV (46% of the mean size) in rev-vdW-DF2, 0.50 (55%) in r²SCAN+rVV10, 0.35 (39%) in optB88-vdW and 0.16 (18%) in RPBE. On average rev-vdW-DF2 put the 7 from the gas 0.56 eV (77%) too low, the 5 splittings on the surface 0.29 eV (31%) too low and the 3 recombinations 0.28 eV (22%) too high. In rev-vdW-DF2, 29 differences between them of over 0.2 eV (0.87 on average) were 58% off, and 86% had the right sign. So rev-vdW-DF2 missed our pass mark (0.2 eV and 25%, with differences under 50% off and 85% right in sign). RPBE met it. Trends between faces are barely tested. No measured case had a halogen, a precursor or a large ligand, or was on Mo or a silicide."], "members": [{"member": "Co(0001)", "rev-vdW-DF2": 1.18, "r²SCAN+rVV10": 1.22, "optB88-vdW": 1.16, "RPBE": 1.32}, {"member": "CoAl(110)", "note": "CH3N(C)CHC* has a moment, but r²SCAN+rVV10 would make the whole slab a magnet. So that method ran without spin, and its energy includes rev-vdW-DF2's change with spin, of -0.01 eV. CH3N(C)CHC* had the program's warning on its electronic state: unconfirmed state. ", "rev-vdW-DF2": 1.44, "r²SCAN+rVV10": 1.35, "optB88-vdW": 1.4, "RPBE": 1.49}, {"member": "Ni(111)", "rev-vdW-DF2": 1.16, "r²SCAN+rVV10": 1.04, "optB88-vdW": 1.12, "RPBE": 1.3}], "agreement": {"margin": 0.05, "all methods but RPBE": {"on_each_member's_sign": {"agree": 3, "disagree": 0}, "on_each_pair's_order": {"agree": 2, "disagree": 0, "too_close_to_tell": 1}}, "all methods": {"on_each_member's_sign": {"agree": 3, "disagree": 0}, "on_each_pair's_order": {"agree": 2, "disagree": 0, "too_close_to_tell": 1}}, "r²SCAN+rVV10 against rev-vdW-DF2": {"on_each_member's_sign": {"agree": 3, "disagree": 0}, "on_each_pair's_order": {"agree": 2, "disagree": 0, "too_close_to_tell": 1}, "mean_difference": -0.0567, "mean_absolute_difference_as_percent_of_the_mean_size": 6.6, "mean_absolute_difference_in_changes_between_members_as_percent_of_their_mean_size": 57.1}, "optB88-vdW against rev-vdW-DF2": {"on_each_member's_sign": {"agree": 3, "disagree": 0}, "on_each_pair's_order": {"agree": 2, "disagree": 0, "too_close_to_tell": 1}, "mean_difference": -0.0333, "mean_absolute_difference_as_percent_of_the_mean_size": 2.6, "mean_absolute_difference_in_changes_between_members_as_percent_of_their_mean_size": 7.1}, "RPBE against rev-vdW-DF2": {"on_each_member's_sign": {"agree": 3, "disagree": 0}, "on_each_pair's_order": {"agree": 2, "disagree": 0, "too_close_to_tell": 1}, "mean_difference": 0.11, "mean_absolute_difference_as_percent_of_the_mean_size": 8.7, "mean_absolute_difference_in_changes_between_members_as_percent_of_their_mean_size": 32.1}}}]}